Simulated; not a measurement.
{"formula": "PdAsS", "space_group": "P2_13", "property": "vacancy", "of": {"defect": "Pd vacancy", "charge": 0}, "method": {"name": "r²SCAN supercell, relaxed in a fixed cell", "program": "dft", "known_error": "In 25 pure metals the vacancy's energy was 0.3 eV from the measured one on average and up to 1.1 eV off; no alloy or metallic compound was checked, and of magnetic compounds only two oxides, whose O vacancies were 0.3 and 0.9 eV too high."}, "notes": ["It is in a supercell of 48 atoms that repeats every 10.4 Å.", "In the compound the chemical potential of Pd is at most its element's, and wherever it is lower, the vacancy costs less by as much."], "structure": {"cell": {"a": 5.992}, "sites": [["Pd", "4a", 0.2491, 0.2491, 0.2491], ["As", "4a", 0.6381, 0.6381, 0.6381], ["S", "4a", 0.8563, 0.8563, 0.8563]], "relaxed_in": "r²SCAN", "starting_structure": "a measured one from the Crystallography Open Database"}, "values": {"formation_energy_with_its_atom_put_in_its_element_eV": 1.75, "the_same_with_no_atom_moved_eV": 1.88, "element_as": "fcc Pd (space group Fm-3m, ferromagnetic in r²SCAN, unlike the real metal; the moments lower it by about 10 meV per atom)", "change_of_net_moment_muB": 0.0}, "ground_state": {"method": "r²SCAN", "program": "dft", "energy_above_hull_meV_per_atom": 0, "magnetic_order": "none"}, "notes_on_the_results": {"notes": ["Relaxing moves the nearest atoms: 3 As by 0.06 Å inwards on average; 3 S by 0.01 Å outwards on average.", "A learned potential (PET-OMat) gave DFT its first guess, and found no other low minimum by pushing the atoms around this vacancy."]}, "run_times": {"this_property": ["The learned potential PET-OMat, relaxations of a supercell with a vacancy (47 atoms, 1 defect position): 55 s on 16 vCPUs (Intel Xeon).", "r²SCAN relaxation in a fixed cell, 2 runs (3×3×3 k-mesh, 4 steps): 3.4 min (48 atoms) and 3.6 min (47 atoms) on 16 vCPUs (AMD EPYC).", "r²SCAN single point, 4 runs (47 atoms): from 48 s (3×3×3 k-mesh) to 5.6 min (6×6×6 k-mesh) on 16 vCPUs, summing to 12 min.", "r²SCAN single point, 2 runs (12 atoms): 11 s (108 k-points) and 44 s (864 k-points) on 4 vCPUs (Intel Xeon).", "Together these used 5.4 vCPU-hours.", "Its runs, timed or not, include those on the perfect crystal, but not any shared ones behind its element's energy."]}}